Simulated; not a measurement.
{"formula": "BaHgS2", "space_group": "Pmc2_1", "property": "the gap and the moments in a hybrid functional", "method": {"name": "a hybrid functional, starting from the crystal as relaxed in r²SCAN+rVV10", "program": "dft", "settings": {"hybrid": "B3LYP"}, "run_in": "B3LYP", "as_run": ["The DFT code calculated the crystal as relaxed in r²SCAN+rVV10, with no atom moved, in B3LYP, which has 20% exact exchange at every range, with parameters fitted to molecules."], "in_general": "Bands and any moments are made self-consistent in the hybrid from the ground state's magnetic order, with atoms held and without spin–orbit coupling. The less a crystal screens, the more exact exchange it needs. In our tests against 125 nonmagnetic solids' measured gaps, HSE06 was mostly nearer where PBE0 gave under 5 eV, which averaged 0.5 too wide. PBE0 was nearer above. Beyond 6.5 eV both fell short. The DFT code gives the levels and the moments, and our own scripts find the band edges among them."}, "notes": ["The DFT code calculated the crystal as relaxed in r²SCAN+rVV10, with no atom moved, in B3LYP, which has 20% exact exchange at every range, with parameters fitted to molecules."], "structure": {"cell": {"a": 4.218, "b": 14.363, "c": 7.337}, "sites": [["Ba", "2a", 0, 0.1015, 0], ["Ba", "2a", 0, 0.3911, 0.3221], ["Hg", "2b", 0.5, 0.142, 0.5035], ["Hg", "2b", 0.5, 0.3523, 0.8395], ["S", "2a", 0, 0.2234, 0.6155], ["S", "2b", 0.5, 0.0159, 0.2745], ["S", "2b", 0.5, 0.262, 0.1067], ["S", "2b", 0.5, 0.4688, 0.6142]], "relaxed_in": "r²SCAN+rVV10", "starting_structure": "a measured one from the Crystallography Open Database"}, "values": {"band_gap_by_B3LYP_in_eV": 2.29}, "notes_on_the_results": {"notes": ["Band gap (B3LYP): 2.29 eV, indirect, from a point near k = (0.05, 0, 0) to the zone-boundary point k = (0, 0.5, 0). At their nearest, the two edges' k-points lie 0.23 Å⁻¹ apart. The least direct gap is 2.36 eV, at the zone-boundary point k = (0, 0.5, 0). r²SCAN+rVV10's own gap is 1.44 eV, and its least direct gap is 1.49 eV. Here k is in the reciprocal axes of the conventional cell."]}, "run_times": {"this_calculation": ["B3LYP single point with band energies (16 atoms, 32 k-points, bands at 4 k-points): 39 s on 32 vCPUs (AMD EPYC)."]}}